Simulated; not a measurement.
{"formula": "LaVO3", "space_group": "P2_1/c", "property": "infrared spectrum", "method": {"name": "PBEsol+U (U = 2.4 eV on V), from the harmonic vibrations at Γ and the Born charges", "program": "dft", "known_error": "In our tests of r²SCAN on 200 measured infrared and Raman lines of 41 crystals, half of the frequencies were within 1.6% and nine in ten within 7%, soft ones worst, but no intensity was compared with a measurement; none of those tests was in PBEsol+U."}, "notes": ["By symmetry, the optical modes are 12Ag + 12Bg, seen in Raman spectra alone; and 17Au + 16Bu, seen in infrared spectra alone.", "The lines are at their harmonic, transverse frequencies. Stability away from Γ wasn't calculated. Only some are described one by one, mostly the strongest. Intensities are areas, averaged over directions and for a mole of the formula as it's written. A relative one has the largest as 100, and is null where symmetry forbids the line. Brackets give the direction of the field that is absorbed. Only the main shares of the kinetic energy are given. A line with no motion named may still stretch bonds.", "The remaining notes are on the crystal's structure and ground state.", "In our tests on oxides, the gap in r²SCAN with a U missed measured ones by 0.5 eV on average, and was about as often too wide as too narrow.", "r²SCAN+U can choose the wrong magnetic order, or give one to a crystal that really has none.", "With a U, an order of the d orbitals can distort a crystal far more than it really does."], "caution": "The crystal's structure or ground state is in some doubt; see the notes after the results.", "values": {"infrared_active_lines": 33, "strongest_line_cm-1": 363, "its_intensity_km_per_mol": 876, "total_intensity_km_per_mol": 5261, "highest_polar_longitudinal_frequency_cm-1": 660, "lines": [{"frequency_cm-1": 75, "symmetry": "Ag", "relative_intensity": null, "raman_active": true, "kinetic_energy": "La 86%"}, {"frequency_cm-1": 161, "symmetry": "Au (∥ b)", "relative_intensity": 36, "raman_active": false, "kinetic_energy": "La 44%, V 28%, O 28%"}, {"frequency_cm-1": 170, "symmetry": "Bu (⊥ b)", "relative_intensity": 34, "raman_active": false, "kinetic_energy": "La 38%, O 33%, V 29%"}, {"frequency_cm-1": 334, "symmetry": "Au (∥ b)", "relative_intensity": 69, "raman_active": false, "kinetic_energy": "O 53%, V 47%"}, {"frequency_cm-1": 363, "symmetry": "Bu (⊥ b)", "relative_intensity": 100, "raman_active": false, "kinetic_energy": "O 67%, V 32%"}, {"frequency_cm-1": 376, "symmetry": "Bu (⊥ b)", "relative_intensity": 48, "raman_active": false, "kinetic_energy": "O 61%, V 38%"}, {"frequency_cm-1": 524, "symmetry": "Bu (⊥ b)", "relative_intensity": 34, "raman_active": false, "kinetic_energy": "O 87%", "motion": "stretches V–O"}, {"frequency_cm-1": 528, "symmetry": "Au (∥ b)", "relative_intensity": 74, "raman_active": false, "kinetic_energy": "O 89%", "motion": "stretches V–O"}, {"frequency_cm-1": 561, "symmetry": "Bu (⊥ b)", "relative_intensity": 56, "raman_active": false, "kinetic_energy": "O 93%", "motion": "stretches V–O"}, {"frequency_cm-1": 670, "symmetry": "Ag", "relative_intensity": null, "raman_active": true, "kinetic_energy": "O 100%", "motion": "stretches V–O"}], "all_absorbing_lines_cm-1": [81, 118, 128, 159, 161, 170, 176, 183, 245, 250, 255, 285, 294, 304, 320, 321, 334, 350, 351, 358, 362, 363, 376, 385, 413, 415, 496, 517, 524, 526, 528, 550, 561], "their_relative_intensities": [0, 0, 3, 34, 36, 34, 0, 5, 1, 1, 0, 0, 1, 10, 0, 8, 69, 2, 5, 3, 1, 100, 48, 29, 2, 6, 5, 0, 34, 32, 74, 0, 56]}, "structure": {"cell": {"a": 5.558, "b": 5.501, "c": 9.679, "beta": 124.84}, "sites": [["La", "4e", 0.2464, 0.0289, 0.7505], ["V", "2a", 0, 0, 0], ["V", "2d", 0.5, 0, 0.5], ["O", "4e", 0.1756, 0.2186, 0.4593], ["O", "4e", 0.2363, 0.7179, 0.4581], ["O", "4e", 0.3293, 0.0133, 0.2534]], "relaxed_in": "r²SCAN+U (U = 1 eV on V)", "starting_structure": "a measured one from the Crystallography Open Database"}, "ground_state": {"method": "r²SCAN+U", "program": "dft", "energy_above_hull_meV_per_atom": 0, "magnetic_order": "antiferromagnetic"}, "notes_on_the_results": {"notes": ["Perturbation theory here doesn't take r²SCAN+U with spin, so the crystal was relaxed again in PBEsol+U, with a U of 2.4 eV on V. These results are for that crystal, and the structure that is given is the one from which it began. The new cell is 1.9% smaller, and its gap on the k-mesh is 1.10 eV.", "The Born charges, as means over directions and each element's atoms, are 4.38 for La, 3.58 for V and −2.65 for O.", "The remaining notes are on the crystal's structure and ground state.", "The crystal's structure is within 0.1 Å of space group Pnma.", "The crystal's relaxation began in space group Pnma with 20 atoms in the primitive cell, and didn't keep that symmetry.", "The lowest calculated mixture of competing phases rests on the fitted energy of V, with which that metal's compounds are usually off by 0.1 eV for each of its atoms, and seldom by over 0.3. Alloys and other metal-rich compounds of V are left out in r²SCAN+U, and one of them might lower the mixture."]}, "run_times": {"this_property": ["PBEsol+U single point, 4 runs (20 atoms, spin-polarised): from 6 s (24 k-points, light settings) to 21 s (36 k-points) on 4 vCPUs (AMD EPYC), summing to 56 s.", "PBEsol+U search for the lowest filling of the orbitals, 2 runs (20 atoms, 12 k-points, spin-polarised, light settings): 6 to 51 s each on 4 vCPUs (AMD EPYC).", "PBEsol+U relaxation, 2 runs (20 atoms, spin-polarised): 80 s (150 k-points, 2 steps) and 93 s (36 k-points, 12 steps) on 16 vCPUs (AMD EPYC).", "PBEsol+U single point with band energies, 3 runs (20 atoms, 150 k-points, spin-polarised): from 30 s (bands at 144 k-points) to 50 s (bands at 75 k-points) on 16 vCPUs, summing to 2.1 min.", "PBEsol+U DFPT Γ-point phonons, permittivity and Born charges with their ground state (20 atoms, 96 k-points, 384-point k-mesh for the field's response in a reduced basis, spin-polarised): 35 min on 32 vCPUs (AMD EPYC).", "Together these used 20 vCPU-hours."]}}